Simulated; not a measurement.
{"formula": "Pd8Ge2Bi", "space_group": "C2/m", "property": "relaxed structure and formation energy", "method": {"name": "r²SCAN", "program": "our DFT code", "known_error": "On alloys and other crystals with few anions or none in our tests, it missed measured formation enthalpies by 0.05 eV per atom and volumes by 1.5% on average. Its competing phases and elements may have used any of our builds. Put on one zero, their energies agreed within 0.13 meV per atom in nine of ten, but about one magnetic run in fifty ended in another state."}, "notes": ["A learned potential took the relaxation's first steps, and DFT finished it. No distortion of lower symmetry was looked for, except any that an order of spins or orbitals brings, so the crystal may be unstable against one.", "The values with spin–orbit coupling rest on a further run, with no atom moved. All the others leave it out. In our tests on six compounds, our DFT code and VASP differed by 0.01 eV per atom on average in the coupling's effect on the formation energy.", "The hull is built from a list of measured and predicted phases of these elements, in the same method. Most of those were relaxed by a learned potential and then loosely by DFT, which in a few left the potential's cell as it was.", "In our tests the cohesive energies of 22 transition metals missed by 0.4 eV per atom on average, and a compound carries its elements' errors in proportion.", "Without spin–orbit coupling, which lowers free atoms of Tl, Pb, Bi and Po, the cohesive energy is too high.", "The states at the Fermi level are averaged over about 0.1 eV.", "A label such as Pd1 counts that element's sites, in the structure's order.", "The formation energy is relative to fcc Pd (ferromagnetic in r²SCAN, unlike the real metal; the moments lower that metal by about 10 meV per Pd atom), diamond Ge and rhombohedral Bi.", "Our list of phases has no other structure of this formula, so none was compared."], "values": {"formation_energy_eV_per_atom": -0.386, "energy_above_hull_meV_per_atom": 8, "cohesive_energy_eV_per_atom": 4.28, "band_gap_eV": 0.0, "states_at_fermi_level_per_eV_per_atom": 0.39, "unenhanced_sommerfeld_coefficient_mJ_per_K2_per_mol_of_atoms": 0.91, "density_g_per_cm3": 11.28, "volume_Å3_per_atom": 16.13, "magnetic_order": "none", "formation_energy_with_spin_orbit_eV_per_atom": -0.366, "band_gap_with_spin_orbit_eV": 0.0, "states_at_fermi_level_with_spin_orbit_per_eV_per_atom": 0.39, "dimensions_of_bonding": 3, "is_polar": false, "nearest_neighbours_Å": {"Pd–Ge": 2.46, "Pd–Bi": 2.78}, "neighbours": {"Pd1": "2 Ge at 2.53 Å, 9 Pd at 2.77 to 2.97 Å and 1 Bi at 2.89 Å", "Pd2": "3 Ge (1 at 2.46 and 2 at 2.65 Å), 1 Bi at 2.79 Å and 8 Pd at 2.83 to 2.96 Å [distorted cuboctahedron]", "Pd3": "3 Ge (1 at 2.49 and 2 at 2.59 Å), 8 Pd at 2.91 to 3.19 Å and 2 Bi at 3.46 Å [1 more Pd at 3.34 Å]", "Pd4": "1 Ge at 2.48 Å, 7 Pd (2 at 2.77, 3 at 2.85 and 2 at 2.93 Å) and 2 Bi at 2.78 Å", "Ge": "9 Pd at 2.46 to 2.65 Å", "Bi": "12 Pd (8 at 2.78 to 2.89 and 4 at 3.46 Å)"}, "shortest_distances_of_other_pairs_Å": {"Ge–Ge": 3.93, "Bi–Bi": 3.93}, "lowest_mixture_of_other_formulas": [{"formula": "Pd5GeBi", "space_group": "P4/mmm", "share_of_atoms": 0.636, "formation_energy_eV_per_atom": -0.368, "structure_is_by_analogy": true}, {"formula": "Pd3Ge", "space_group": "Pnma", "share_of_atoms": 0.364, "formation_energy_eV_per_atom": -0.439, "structure_is_by_analogy": true}], "energy_above_that_mixture_meV_per_atom": 8}, "structure": {"cell": {"a": 14.952, "b": 3.935, "c": 6.463, "beta": 111.07}, "sites": [["Pd", "4i", 0.0954, 0, 0.4766], ["Pd", "4i", 0.177, 0, 0.9471], ["Pd", "4i", 0.3068, 0, 0.6984], ["Pd", "4i", 0.4647, 0, 0.2637], ["Ge", "4i", 0.3073, 0, 0.3128], ["Bi", "2a", 0, 0, 0]], "relaxed_in": "r²SCAN", "before_relaxation": {"source": "a calculated one from the Alexandria database", "space_group": "C2/m", "cell": {"a": 14.884, "b": 4.007, "c": 6.541, "beta": 111.58}, "sites": [["Pd", "4i", 0.0967, 0, 0.4777], ["Pd", "4i", 0.1776, 0, 0.9454], ["Pd", "4i", 0.3115, 0, 0.707], ["Pd", "4i", 0.4649, 0, 0.2641], ["Ge", "4i", 0.3061, 0, 0.3167], ["Bi", "2a", 0, 0, 0]]}}, "notes_on_the_results": {"notes": ["The relaxed crystal is itself among the listed phases, one from Alexandria.", "No lower state came from starting with parallel spins."]}, "run_times": {"relaxation_and_ground_state": ["The learned potential PET-MAD, first guess at the structure, which DFT may not use (11 atoms): 18 s on 4 vCPUs (AMD EPYC).", "Our DFT code, r²SCAN single point, 2 runs (11 atoms): 15 s (200 k-points, light settings) and 18 s (60 k-points, spin-polarised) on 4 vCPUs (AMD EPYC).", "Our DFT code, r²SCAN single point, 3 runs (11 atoms): from 10 s (200 k-points, spin-polarised, light settings) to 13 s (512 k-points) on 16 vCPUs (AMD EPYC), summing to 35 s.", "Our DFT code, r²SCAN relaxation (11 atoms, 240 k-points, 6 steps): 14 s on 16 vCPUs (AMD EPYC).", "Our DFT code, r²SCAN single point with band energies (11 atoms, 240 k-points, bands at 372 k-points): 18 s on 16 vCPUs (AMD EPYC).", "Our DFT code, r²SCAN single point with density of states (11 atoms, 135 k-points, 1,080-point k-mesh for the density of states): 13 s on 16 vCPUs (AMD EPYC).", "Our DFT code, r²SCAN+SOC single point with density of states (11 atoms, 135 k-points, 1,080-point k-mesh for the density of states): 59 s on 16 vCPUs (AMD EPYC).", "Together these used 40 vCPU-minutes."]}}